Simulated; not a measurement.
{"material": "amorphous SiO₂/largely crystalline HfO₂ with an oxide layer of 75% Bi and 25% La", "family": "dipole layers between amorphous silica and largely crystalline hafnia", "design": {"dopant": "La", "codopant": "Bi", "share": 75}, "added_cations_1e14_per_cm2": {"Bi": 5.44, "La": 1.81}, "method": "Learned potentials made this structure. NEP89 quenched the two films, and PET-MAD relaxed them, and then, with every mass set to 25 u, melted the middle of the stack at 5000 K, held it at 3200 K for 4.5 ps, cooled it to 1400 K in 9 ps and then to 100 K, and relaxed it. r²SCAN at 500 eV (PAW, Γ point, dipole correction) then relaxed it for up to 12 steps, towards 0.12 eV/Å. Atoms tagged 0 stayed where the potentials put them, and those tagged 2 moved as one body. The undoped stacks' and crystalline oxides' values were calculated beforehand in the DFT code, with the same PAW files. A threshold shift is the vacuum step of a blank, which is the same stack with a layer of HfO₂, less this stack's.", "check_against_measurements": "This method missed its check: for six elements, differences between mean shifts were 0.32 V off, where 0.25 was allowed and predicting no change gives 0.44. That supports a large change's direction, and not its size. The other quantities are unchecked. No measured shift was compared for Bi.", "limits": "There is no silicon channel, gate metal or fixed charge, and the layer was put at the interface by hand. The potentials have no explicit long-range electrostatics. PET-MAD's energies favour large dipoles more than r²SCAN's do, so it probably exaggerates differences between layers. The slab's free faces can set its gap. The melt's height is fixed by an assumed volume for each oxide, which the added thickness mostly repeats.", "note": "This is one small glass. Its step scatters from glass to glass by 0.6 to 1.2 V, depending on the layer, so only the mean of many is a prediction. A state's shares are as the DFT code divides it among the atoms, and another division would give other shares.", "zero_of_the_shifts": "The blank only adds HfO₂ to HfO₂, which should shift nothing, yet its vacuum step lies 0.26 ± 0.05 V from that of the stack with no layer, for an unknown cause. So the zero of these shifts is unsure by about that much, and those from the blank were mostly more negative than the measured ones.", "threshold_shift_of_all_cells_V": {"mean": -0.705, "standard_error": 0.06, "cells": 126, "mean_from_the_stack_with_no_layer": -0.448}, "r2SCAN": {"vacuum_step_hafnia_less_silica_eV": -1.274, "slab_gap_eV": 3.866, "highest_filled_state_shares": {"O": 0.76, "Si": 0.0, "Hf": 0.02, "Bi": 0.2, "La": 0.02}, "lowest_empty_state_shares": {"O": 0.46, "Si": 0.0, "Hf": 0.04, "Bi": 0.47, "La": 0.03}, "threshold_shift_V": 0.323, "largest_force_left_eV_per_angstrom": 0.069, "dopants": {"Bi": {"effective_coordination_number": 3.77, "oxygen_bond_angstrom": 2.201, "share_of_its_oxygens_on_Si": 0.11, "share_of_its_oxygens_on_Hf": 0.67}, "La": {"effective_coordination_number": 5.86, "oxygen_bond_angstrom": 2.441, "share_of_its_oxygens_on_Si": 0.2, "share_of_its_oxygens_on_Hf": 0.5}}, "Si_O_Si_bridges": 46, "oxygens_on_one_Si": 4, "O_O_bonds": 0}, "structure_from_the_learned_potentials": {"cell_angstrom": [10.5, 10.5, 30.0], "elements": "O O O O Si O O Si O O O Si O O Si O O Si O O O O O O O O O O Si O Si O Si O O Si O Si O O O O Si O Si O O Si O O Si Si Si O O Si O O O O O Si Si O Si Si O Si Si Si O O O O O O O O O O Hf Hf Hf Hf Hf O Hf O O Hf Hf O O O O O O O O Hf O O O Hf Hf O Hf O O Hf Hf O Hf O O Hf O O O O O O Hf O O Hf Hf Hf O O Hf Hf Hf O Hf O O O O O O O O O Bi O O O Bi Bi Bi O O O O Bi O O O Bi O La La O", "tags": "01000010101100001000110010110110011101110110101010101000111111100011011021212121222121112212122222112212122111122221211112211211211122221111122111111111111111111111", "positions_angstrom": [[1.927, 1.31, 7.886], [7.233, 9.631, 12.944], [3.949, 4.829, 6.114], [0.362, 1.265, 5.765], [1.901, 1.433, 6.253], [4.692, 8.739, 5.63], [6.473, 6.316, 12.482], [2.369, 4.428, 6.244], [1.243, 1.216, 12.325], [0.579, 6.617, 7.688], [0.568, 6.398, 12.042], [4.966, 5.708, 12.832], [9.398, 4.539, 7.465], [5.057, 4.369, 8.315], [8.849, 8.543, 6.31], [2.846, 0.21, 5.738], [0.937, 9.017, 12.17], [0.757, 1.27, 9.002], [10.086, 7.746, 5.589], [2.122, 8.178, 6.109], [9.424, 0.221, 11.945], [8.731, 5.219, 11.752], [7.41, 8.107, 5.677], [7.438, 3.297, 8.691], [5.207, 2.473, 9.952], [5.612, 6.641, 6.924], [4.798, 7.89, 9.725], [2.27, 7.593, 10.373], [5.364, 5.053, 6.884], [0.336, 3.78, 12.143], [4.092, 2.761, 12.911], [6.166, 9.104, 7.748], [8.04, 3.655, 7.214], [2.856, 3.201, 11.936], [0.057, 5.078, 9.802], [8.666, 8.092, 9.504], [9.86, 1.13, 8.197], [0.471, 10.472, 11.62], [4.737, 1.4, 12.246], [1.003, 2.514, 10.017], [2.357, 2.89, 5.691], [7.968, 9.346, 10.257], [7.344, 5.833, 11.194], [6.804, 4.389, 6.403], [1.385, 2.672, 11.594], [1.598, 4.3, 7.7], [3.932, 8.65, 12.176], [5.981, 8.136, 6.441], [7.087, 1.08, 11.164], [1.528, 5.65, 5.49], [5.514, 1.17, 10.83], [9.491, 1.085, 6.61], [6.041, 3.706, 9.391], [8.904, 10.156, 6.158], [3.611, 9.394, 7.936], [0.962, 7.053, 6.171], [5.064, 4.068, 12.992], [10.141, 7.922, 10.139], [7.743, 6.83, 9.967], [0.81, 10.499, 10.023], [6.413, 4.69, 10.58], [7.906, 10.256, 11.62], [3.796, 7.597, 10.981], [8.875, 8.168, 7.884], [4.966, 9.235, 8.827], [0.256, 5.11, 8.203], [4.043, 6.085, 11.546], [10.291, 5.113, 11.406], [3.306, 9.262, 6.337], [0.876, 7.728, 11.148], [5.078, 10.437, 9.894], [8.444, 2.309, 6.39], [2.6, 6.594, 24.448], [9.624, 7.969, 20.535], [2.596, 1.345, 24.451], [4.419, 5.58, 18.848], [6.098, 9.034, 24.507], [9.518, 2.695, 20.48], [4.345, 1.384, 22.497], [4.745, 8.117, 18.496], [9.599, 5.223, 22.977], [4.348, 2.638, 24.081], [0.849, 7.886, 24.079], [9.679, 4.207, 19.11], [7.847, 7.887, 24.078], [7.831, 2.836, 18.502], [0.898, 6.94, 20.329], [9.57, 0.146, 20.798], [7.847, 1.387, 22.496], [0.848, 2.636, 24.08], [0.713, 1.403, 20.326], [2.599, 9.035, 24.51], [9.202, 1.372, 15.696], [0.85, 4.108, 22.691], [0.844, 1.386, 22.495], [2.598, 3.786, 24.508], [9.597, 6.591, 24.449], [7.845, 6.637, 22.494], [2.622, 5.457, 20.804], [0.206, 0.455, 16.465], [6.096, 6.593, 24.449], [9.598, 3.782, 24.502], [2.653, 7.992, 20.292], [2.6, 10.473, 22.982], [9.442, 9.329, 18.994], [6.098, 1.344, 24.451], [6.098, 5.223, 22.978], [7.894, 5.325, 18.954], [9.622, 5.461, 20.842], [7.874, 6.766, 20.392], [4.464, 1.457, 20.366], [7.848, 9.36, 22.691], [6.098, 10.473, 22.981], [9.599, 9.031, 24.502], [6.099, 3.785, 24.506], [7.861, 1.549, 20.299], [4.346, 6.634, 22.492], [5.686, 8.505, 15.501], [5.909, 4.252, 17.078], [1.207, 3.056, 19.346], [6.085, 7.998, 20.73], [4.348, 4.108, 22.691], [4.348, 7.885, 24.079], [7.788, 0.14, 18.846], [4.064, 3.043, 19.218], [7.848, 2.638, 24.079], [6.2, 9.37, 19.263], [6.099, 4.192, 19.103], [4.348, 9.358, 22.692], [2.581, 0.65, 20.734], [2.598, 4.445, 18.947], [4.351, 6.912, 20.386], [9.6, 10.473, 22.979], [0.852, 9.359, 22.692], [2.598, 5.223, 22.978], [7.848, 4.109, 22.69], [6.32, 1.287, 15.779], [7.756, 8.094, 18.796], [6.098, 5.461, 20.816], [6.137, 0.186, 20.882], [1.607, 1.915, 16.357], [9.598, 1.341, 24.452], [0.847, 6.634, 22.494], [4.368, 6.348, 14.192], [7.778, 2.941, 16.303], [0.658, 8.155, 18.493], [3.668, 10.376, 16.195], [2.749, 7.637, 16.536], [7.268, 9.831, 15.131], [1.104, 3.806, 15.729], [0.505, 7.669, 16.403], [6.197, 2.689, 20.503], [9.455, 9.267, 16.899], [4.713, 0.276, 18.773], [0.795, 5.567, 18.858], [3.0, 9.317, 18.052], [2.659, 4.579, 16.922], [0.32, 0.439, 18.534], [9.975, 3.94, 17.091], [4.217, 1.871, 16.358], [1.121, 9.462, 15.442], [4.796, 6.327, 16.501], [3.586, 8.892, 14.359], [3.58, 2.367, 14.381]]}, "structure_after_r2SCAN": {"cell_angstrom": [10.5, 10.5, 30.0], "elements": "O O O O Si O O Si O O O Si O O Si O O Si O O O O O O O O O O Si O Si O Si O O Si O Si O O O O Si O Si O O Si O O Si Si Si O O Si O O O O O Si Si O Si Si O Si Si Si O O O O O O O O O O Hf Hf Hf Hf Hf O Hf O O Hf Hf O O O O O O O O Hf O O O Hf Hf O Hf O O Hf Hf O Hf O O Hf O O O O O O Hf O O Hf Hf Hf O O Hf Hf Hf O Hf O O O O O O O O O Bi O O O Bi Bi Bi O O O O Bi O O O Bi O La La O", "tags": "01000010101100001000110010110110011101110110101010101000111111100011011021212121222121112212122222112212122111122221211112211211211122221111122111111111111111111111", "positions_angstrom": [[1.927, 1.31, 7.886], [7.238, 9.56, 12.835], [3.949, 4.829, 6.114], [0.362, 1.265, 5.765], [1.901, 1.433, 6.253], [4.692, 8.739, 5.63], [6.467, 6.332, 12.416], [2.369, 4.428, 6.244], [1.243, 1.218, 12.307], [0.579, 6.617, 7.688], [0.629, 6.391, 12.008], [4.971, 5.664, 12.672], [9.398, 4.539, 7.465], [5.057, 4.369, 8.315], [8.849, 8.543, 6.31], [2.846, 0.21, 5.738], [0.981, 9.005, 12.12], [0.757, 1.27, 9.002], [10.086, 7.746, 5.589], [2.122, 8.178, 6.109], [9.441, 0.188, 11.916], [8.762, 5.268, 11.785], [7.41, 8.107, 5.677], [7.438, 3.297, 8.691], [5.216, 2.472, 9.949], [5.612, 6.641, 6.924], [4.813, 7.838, 9.628], [2.249, 7.54, 10.259], [5.364, 5.053, 6.884], [0.339, 3.774, 12.134], [4.126, 2.759, 12.83], [6.166, 9.104, 7.748], [8.04, 3.655, 7.214], [2.861, 3.198, 11.894], [0.044, 5.074, 9.797], [8.672, 8.098, 9.489], [9.86, 1.13, 8.197], [0.494, 10.458, 11.597], [4.735, 1.37, 12.211], [0.991, 2.52, 10.003], [2.357, 2.89, 5.691], [7.975, 9.378, 10.179], [7.38, 5.84, 11.166], [6.804, 4.389, 6.403], [1.387, 2.669, 11.571], [1.598, 4.3, 7.7], [3.926, 8.602, 12.003], [5.981, 8.136, 6.441], [7.107, 1.089, 11.148], [1.528, 5.65, 5.49], [5.534, 1.162, 10.81], [9.491, 1.085, 6.61], [6.046, 3.706, 9.384], [8.904, 10.156, 6.158], [3.611, 9.394, 7.936], [0.962, 7.053, 6.171], [5.129, 4.038, 12.83], [10.132, 7.923, 10.145], [7.76, 6.832, 9.942], [0.835, 10.494, 10.005], [6.475, 4.675, 10.562], [7.924, 10.25, 11.557], [3.781, 7.528, 10.843], [8.875, 8.168, 7.884], [4.966, 9.235, 8.827], [0.256, 5.11, 8.203], [4.055, 6.012, 11.378], [10.314, 5.12, 11.4], [3.306, 9.262, 6.337], [0.901, 7.722, 11.101], [5.093, 10.423, 9.893], [8.444, 2.309, 6.39], [2.955, 6.418, 24.133], [9.95, 7.794, 20.278], [2.951, 1.169, 24.136], [4.765, 5.403, 18.554], [6.453, 8.858, 24.192], [9.862, 2.518, 20.146], [4.7, 1.208, 22.182], [5.061, 7.958, 18.242], [9.954, 5.047, 22.662], [4.704, 2.462, 23.766], [1.204, 7.71, 23.764], [10.033, 4.029, 18.777], [8.202, 7.711, 23.763], [8.17, 2.655, 18.173], [1.226, 6.757, 20.037], [9.916, -0.023, 20.499], [8.202, 1.211, 22.181], [1.204, 2.46, 23.764], [1.059, 1.236, 20.008], [2.954, 8.859, 24.195], [9.496, 1.176, 15.408], [1.205, 3.932, 22.376], [1.199, 1.21, 22.18], [2.954, 3.61, 24.193], [9.952, 6.415, 24.134], [8.201, 6.461, 22.179], [2.965, 5.276, 20.495], [0.498, 0.259, 16.177], [6.452, 6.418, 24.134], [9.954, 3.606, 24.187], [2.992, 7.809, 20.029], [2.956, 10.297, 22.667], [9.776, 9.152, 18.74], [6.453, 1.169, 24.136], [6.453, 5.047, 22.663], [8.244, 5.147, 18.64], [9.983, 5.28, 20.521], [8.218, 6.579, 20.085], [4.82, 1.288, 20.061], [8.203, 9.184, 22.376], [6.453, 10.298, 22.666], [9.954, 8.855, 24.187], [6.454, 3.609, 24.19], [8.208, 1.373, 19.979], [4.701, 6.459, 22.177], [5.933, 8.309, 15.319], [6.241, 4.071, 16.772], [1.554, 2.885, 19.032], [6.437, 7.822, 20.444], [4.703, 3.932, 22.376], [4.703, 7.709, 23.764], [8.127, -0.04, 18.535], [4.399, 2.87, 18.927], [8.204, 2.462, 23.764], [6.546, 9.185, 18.971], [6.447, 4.014, 18.794], [4.703, 9.182, 22.377], [2.935, 0.478, 20.407], [2.933, 4.28, 18.646], [4.697, 6.742, 20.089], [9.955, 10.297, 22.664], [1.207, 9.183, 22.377], [2.954, 5.047, 22.663], [8.203, 3.934, 22.375], [6.596, 1.143, 15.521], [8.097, 7.906, 18.504], [6.449, 5.28, 20.502], [6.488, 0.007, 20.574], [1.866, 1.738, 16.185], [9.954, 1.165, 24.136], [1.202, 6.458, 22.179], [4.329, 6.277, 14.015], [8.129, 2.782, 15.973], [0.991, 7.993, 18.266], [3.954, 10.268, 15.971], [3.039, 7.5, 16.382], [7.488, 9.651, 14.974], [1.489, 3.595, 15.415], [0.83, 7.465, 16.193], [6.55, 2.512, 20.184], [9.803, 9.059, 16.654], [5.1, 0.135, 18.455], [1.137, 5.404, 18.53], [3.31, 9.179, 17.841], [3.01, 4.413, 16.63], [0.637, 0.263, 18.249], [10.291, 3.781, 16.751], [4.548, 1.739, 16.214], [1.427, 9.266, 15.166], [5.081, 6.164, 16.254], [3.749, 8.763, 14.208], [3.671, 2.45, 14.334]]}, "run_times": ["melt and quench of 2 cells with the learned potential PET-MAD, 64 runs (164 atoms): 2,636 to 8,797 s each on 4 vCPUs (AMD EPYC, Intel Xeon).", "r²SCAN relaxation, 127 runs (164 atoms): 116 to 1,249 s each on 16 vCPUs (AMD EPYC, Intel Xeon).", "HSE06 single point, 4 runs (164 atoms): 659 to 1,110 s each on 16 vCPUs (Intel Xeon)."]}